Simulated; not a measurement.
{"formula": "NbCrFe", "space_group": "Amm2", "property": "magnetic ground state among collinear orders", "method": {"name": "r²SCAN", "program": "dft", "known_error": "On metals of V to Ni other than oxides and halides in our tests, it told rightly whether a magnet has a net moment or is an antiferromagnet in 82 of 96, made strong magnets' net moments 14% too large on average, and gave moments to 13 of 22 that have no magnetic order. Its competing phases and elements may have used any of our builds. Put on one zero, their energies agreed within 0.13 meV per atom in nine of ten, but about one magnetic run in fifty ended in another state."}, "notes": ["The moments are spins alone, and a site's is that within a sphere whose radius is about 0.4 of its atom's shortest bond.", "A label such as Nb1 counts that element's sites, in the structure's order.", "Moments that are too large can reverse the polarisation's sign, as they do in iron.", "r²SCAN puts the magnetic metals Cr, Fe and Co too low in energy beside many of their compounds, so one that has been made can seem unstable, most of all where that element is among its competing phases.", "In our tests r²SCAN made most magnetic metals' net moments too large, a few by over half. A weak moment can be several times too large, and even a large one may not be real."], "caution": "Some of these results are doubtful; see the notes after them.", "structure": {"cell": {"a": 7.969, "b": 4.824, "c": 8.558}, "sites": [["Nb", "4c", 0.1879, 0, 0], ["Nb", "4c", 0.3078, 0, 0.3323], ["Cr", "4c", 0.2517, 0, 0.6664], ["Cr", "4d", 0, 0.2485, 0.2474], ["Fe", "2a", 0, 0, 0.4949], ["Fe", "2b", 0.5, 0, 0.8357], ["Fe", "4e", 0.5, 0.2468, 0.0815]], "relaxed_in": "r²SCAN", "starting_structure": "a calculated one from the Materials Project"}, "values": {"magnetic_order": "ferrimagnetic", "kind_of_order_is_decided_in_this_method": true, "net_moment_μB_per_formula_unit": 0.43, "magnetisation_T": 0.12, "site_moments_μB": {"Nb1": 0.05, "Nb2": 0.07, "Cr1": -0.93, "Cr2": -0.52, "Fe1": -2.44, "Fe2": 2.46, "Fe3": 2.37}, "spin_polarisation_at_fermi_level_percent": -18, "list_of_orders": [{"order": "the ground state's order (spins opposed in none of the Cr2–Fe1 pairs at 2.42 Å, none of the Cr1–Cr2 pairs at 2.42 Å, none of the Fe2–Fe3 pairs at 2.43 Å, none of the Cr1–Fe1 pairs at 2.44 Å, all of the Cr1–Fe3 pairs at 2.46 Å and all of the Cr1–Fe2 pairs at 2.47 Å)", "energy_meV_per_magnetic_atom": -20}, {"order": "parallel spins on Fe1, Fe2 and Fe3 with Cr1 opposed (0.6 μB on Cr)", "energy_meV_per_magnetic_atom": 0}, {"order": "spins opposed in none of the Cr2–Fe1 pairs at 2.42 Å, all of the Cr1–Cr2 pairs at 2.42 Å, none of the Fe2–Fe3 pairs at 2.43 Å, none of the Cr1–Fe1 pairs at 2.44 Å, all of the Cr1–Fe3 pairs at 2.46 Å and none of the Cr1–Fe2 pairs at 2.47 Å (0.2 to 0.9 μB on Cr)", "energy_meV_per_magnetic_atom": 42}]}, "ground_state": {"method": "r²SCAN", "program": "dft", "energy_above_hull_meV_per_atom": 101}, "notes_on_the_results": {"notes": ["By their coarse meshes of k-points, the list's energies can be several meV off.", "The polarisation is averaged over about 0.1 eV, and is negative since it favours the minority spin.", "Spins are parallel out to 2.42 Å, and opposed in all of the Cr1–Fe3 pairs at 2.44 Å and in none of the Fe3–Fe3 pairs at 2.44 Å.", "This is the lowest state found from 69 collinear starts. The list's distances and energies, per Cr or Fe atom, are from rougher runs with fewer k-points, on the structure relaxed from parallel spins. With the two compared states relaxed and with the full k-points, this state lies 23 meV per Cr or Fe atom below the state whose large Fe spins are parallel. The list leaves out further states, from +42 up."]}}